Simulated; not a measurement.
{"title": "Diffusion of Zn through Nb, as an interstitial", "series": ["Guests in Nb, between the sites", "Zn in elemental metals, between the sites"], "method": "Plane-wave PAW DFT in our DFT code, in a neutral periodic cell of the ideal crystal, of fixed size, at 0 K, with no zero-point energy or spin–orbit coupling. The learned potential PET-OMat-S 1.0 proposed starting structures, and gives none of the values. r²SCAN relaxed them with quicker settings: a 2×2×2 k-mesh, a smearing of 0.2 eV, coarser grids, larger cores for a host's late metals, and plane waves that fade out around 390 eV. r²SCAN's energies are single points at those structures, on a 5×5×5 mesh (interpolated from a coarser one) with that cutoff at 390 eV and a search for lower electronic and magnetic states, and are extrapolated from a smearing of 0.1 eV to none. PBEsol, RPBE and optB86b-vdW gave single points on the coarse mesh, with spin only where r²SCAN has moments and with those structures stretched to each one's own lattice, and take r²SCAN's correction for the mesh. As a second code, VASP repeated r²SCAN's single points on the coarse mesh, at 600 eV and with its own PAW datasets, and takes the same correction. It's left out where its run seems to have lost the guest's moment, or didn't converge.", "search": "The potential found 3 forms and tried 30 paths between them. r²SCAN then made 19 relaxations, screened the saddles that could matter by single points, and made 12 climbing-image elastic bands, from bent starts. No saddle's vibrations were calculated. The search lets the guest push out a host atom that stays near, but adds no other defect to the ideal crystal. This is diffusion through the perfect lattice, while in a real film grain boundaries are often much faster.", "definitions": "The migration barrier is the highest saddle of the lowest path found on which the guest can travel without end, over the defect's lowest form. The highest saddle over the guest's own element is the solution energy plus the barrier. The guest comes from hexagonal close-packed Zn. A relaxation volume is by how much the defect would swell a free crystal, and directions are on the conventional cell's three axes.", "known_errors": "Against measurements, the main method's activation energies, by the lower of both routes, were 24% off on average (0.28 eV, and at worst 56% too low, for Ni in Zr) for 5 fast diffusers in Ti and Zr. Differences between guests in one host were off by 0.26 eV, which is 26% of their mean size, and 6 of the 6 over 0.3 eV had the right sign. That misses our mark for the values. The barrier wasn't checked apart from the other terms. In tests, a final mesh 1.6 times as dense moved 9 barriers by 0.01 eV on average (0.4% of their size, and 0.03 eV at most), and 21 vacancies' formation energies by 0.03 eV on average (1.4% of their size, and 0.13 eV at most). Cells of twice the size moved 14 barriers by 0.09 eV on average (3.0% of their size, and 0.39 eV at most), and 12 vacancies' formation energies by 0.07 eV on average (2.3% of their size, and 0.29 eV at most). VASP in our DFT code's place moved 7 barriers by 0.01 eV on average (0.3% of their size, and 0.02 eV at most), and 4 vacancies' formation energies by 0.01 eV on average (0.3% of their size, and 0.02 eV at most). The search can miss a lower path or form. Of 53 routes that a test searched again, twice as hard and with other potentials, 4 ended with a saddle or a resting form over 0.1 eV lower, and 2 with one that much higher, by up to 23% of the barrier. ", "host": {"name": "Nb", "structure": "body-centred cubic", "space_group": "Im-3m (229)", "r²SCAN lattice constants, Å": [3.304, 3.304, 3.304], "r²SCAN bulk modulus, GPa": 175, "supercell": "108 sites, at least 14.02 Å from their images"}, "values": {"migration barrier, eV": {"r²SCAN": 0.13, "PBEsol": 0.14, "RPBE": 0.12, "optB86b-vdW": 0.14, "r²SCAN in VASP": 0.13}, "solution energy, eV": {"r²SCAN": 2.78, "PBEsol": 3.18, "RPBE": 3.02, "optB86b-vdW": 3.11, "r²SCAN in VASP": 2.79}, "highest saddle over the guest's own element, eV": {"r²SCAN": 2.92, "PBEsol": 3.32, "RPBE": 3.14, "optB86b-vdW": 3.26, "r²SCAN in VASP": 2.93}, "highest saddle over the guest on a host's site, eV": {"r²SCAN": 2.96, "PBEsol": 3.29, "RPBE": 3.09, "optB86b-vdW": 3.23, "r²SCAN in VASP": 2.98}, "directions": "That barrier is for travel in all three dimensions.", "agreement": "r²SCAN, PBEsol, RPBE and optB86b-vdW put the migration barrier from 0.12 to 0.14 eV, a spread of 15% of r²SCAN's value."}, "rates": {"about": "Each is log₁₀ of a rate in s⁻¹, as ν exp(−E/kT) with that functional's energy. ν is 1.5 THz, the frequency in a sine-shaped well of the limiting hop's r²SCAN height, length and mass. That leaves out the entropy and the number of equivalent hops, which can add two or more decades, and an error of 0.1 eV is 0.75 decades at 400 °C. Where the barrier is under a few kT, this law doesn't hold.", "one interstitial's passages over the highest saddle": {"100 °C": {"r²SCAN": 10.4, "PBEsol": 10.3, "RPBE": 10.5, "optB86b-vdW": 10.3}, "400 °C": {"r²SCAN": 11.2, "PBEsol": 11.1, "RPBE": 11.2, "optB86b-vdW": 11.1}, "800 °C": {"r²SCAN": 11.5, "PBEsol": 11.5, "RPBE": 11.6, "optB86b-vdW": 11.5}}}, "the lowest form, in r²SCAN": {"form": "The guest lies off the sites, 1.43 Å from the nearest. Empty or shared sites: Nb (1.4 Å from the guest), Nb (1.4 Å from the guest). An atom of Nb lies off the sites, 2.35 Å from the guest. An atom of Nb lies off the sites, 2.35 Å from the guest.", "guest's nearest atoms' distances, Å": {"Nb": [2.35, 2.35, 2.76, 2.76, 2.76, 2.77, 2.77, 2.77]}, "guest's Bader charge, e": -0.98, "guest's Bader volume, Å³": 16.2, "guest's moment, μB": 0.0, "relaxation volume, Å³": 21.6, "atoms around the guest (x y z from it, Å)": "Nb 1.35 1.36 -1.36; Nb -1.35 -1.36 1.36; Nb 0.83 -2.50 -0.83; Nb 2.50 -0.82 0.83; Nb -0.83 -0.83 -2.50; Nb -2.50 0.83 -0.83; Nb 0.83 0.83 2.51; Nb -0.83 2.51 0.83"}, "the highest saddle, in r²SCAN": {"on a hop in which": "the guest moves 1.65 Å and an atom of Nb moves 1.05 Å", "guest's nearest atoms' distances, Å": {"Nb": [2.36, 2.47, 2.47, 2.72, 2.72, 3.0, 3.0, 3.03, 3.03]}, "guest's Bader charge, e": -0.93, "guest's Bader volume, Å³": 16.2, "guest's moment, μB": 0.0, "relaxation volume, Å³": 21.5, "atoms around the guest (x y z from it, Å)": "Nb 1.67 0.03 1.67; Nb -1.11 -1.90 -1.11; Nb -1.10 1.92 -1.10; Nb 0.76 0.02 -2.61; Nb -2.61 0.02 0.76; Nb 2.41 -1.60 -0.80; Nb -0.80 -1.60 2.41; Nb 2.41 1.64 -0.80; Nb -0.80 1.65 2.41; Nb 0.79 -3.25 0.79; Nb 0.79 3.29 0.79"}, "path": {"about": "Energies here are r²SCAN's with the quicker settings, over form A, which is the lowest with the final ones. These hops can be repeated without end, and each round advances the guest by 1.65 Å along [1 0 0] on average.", "forms": {"A": {"energy, eV": 0.0, "form": "The guest lies off the sites, 1.43 Å from the nearest. Empty or shared sites: Nb (1.4 Å from the guest), Nb (1.4 Å from the guest). An atom of Nb lies off the sites, 2.35 Å from the guest. An atom of Nb lies off the sites, 2.35 Å from the guest."}}, "hops": [{"from": "A", "to": "A", "in which": "the guest moves 1.65 Å and an atom of Nb moves 1.05 Å", "top, eV": 0.13}]}, "run_times": ["r²SCAN relaxation of the perfect supercell, in our DFT code (108 atoms): 98 s on 16 vCPUs (AMD EPYC).", "r²SCAN single points at the full cutoff, on the fine mesh with a search for lower electronic states, and on the coarse mesh, in our DFT code (108 atoms): 810 s on 16 vCPUs (AMD EPYC).", "single points in PBEsol, RPBE, optB86b-vdW, in our DFT code (108 atoms): 197 s on 8 vCPUs (AMD EPYC).", "relaxations of a reference crystal or molecule in each functional, in our DFT code, 4 runs (1 to 2 atoms): 5 to 12 s each on 8 vCPUs (AMD EPYC).", "a search for forms and paths with the learned potential PET-OMat-S 1.0, which only proposes structures (109 atoms): 722 s on 8 vCPUs (AMD EPYC).", "a stretch of the search for the lowest path, which is many r²SCAN relaxations and elastic bands, in our DFT code (109 atoms): 522 s on one H100.", "r²SCAN single points at the full cutoff, on the fine mesh with a search for lower electronic states, and on the coarse mesh, in our DFT code, 2 runs (109 atoms): 34 to 40 s each on one H100.", "single points in PBEsol, RPBE, optB86b-vdW, in our DFT code (109 atoms): 20 s on one H100."]}